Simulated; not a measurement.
{"formula": "CaCr2O7", "space_group": "P2_1", "property": "Bader charges", "method": {"name": "r²SCAN, with Bader's analysis of the density", "program": "our DFT code", "known_error": "In our tests on over 100 crystals, our DFT code's and VASP's mean charges of an element differed by 0.01 e in the median, and by about 0.3 e at most, in perchlorates, where our DFT code's match a calculation with all the electrons."}, "notes": ["Sites are numbered by element in the order of the structure's list, and are given only where an element's atoms differ by 0.05 e or more.", "A Bader charge is not an oxidation state: in a salt it's usually smaller, and in an alloy it also counts how the atoms share the space.", "Our own script averages the atoms' charges, and gives any maximum of the density on a bond between two like atoms of a non-metal or metalloid to those atoms.", "The remaining notes are on the crystal's structure and ground state.", "In a chromate or an alkali metal's vanadate, the gap in r²SCAN can be too wide, as four were by 15 to 23% in our tests."], "values": {"mean_charges_e": {"Ca": 1.67, "Cr": 2.2, "O": -0.87}, "charges_of_unlike_sites_e": {"O1": -0.88, "O2": -0.9, "O3": -0.94, "O4": -0.93, "O5": -0.67, "O6": -0.95, "O7": -0.82}, "mean_basin_volumes_Å3": {"Ca": 11.9, "Cr": 7.4, "O": 18.4}}, "structure": {"cell": {"a": 6.745, "b": 7.249, "c": 7.215, "beta": 104.95}, "sites": [["Ca", "2a", 0.1295, 0, 0.0324], ["Cr", "2a", 0.2485, 0.9132, 0.571], ["Cr", "2a", 0.3527, 0.4981, 0.0871], ["O", "2a", 0.1093, 0.9855, 0.7079], ["O", "2a", 0.1745, -0.0011, 0.357], ["O", "2a", 0.198, 0.3215, 0.0368], ["O", "2a", 0.2018, 0.6773, 0.0515], ["O", "2a", 0.2496, 0.6967, 0.5658], ["O", "2a", 0.494, 0.4908, 0.32], ["O", "2a", 0.4921, 0.0022, 0.0467]], "relaxed_in": "r²SCAN", "starting_structure": "a calculated one from the Alexandria database"}, "ground_state": {"method": "r²SCAN", "program": "our DFT code", "energy_above_hull_meV_per_atom": 41, "magnetic_order": "none"}, "notes_on_the_results": {"notes": ["The basins leave out 9% of the cell, where the density is under 0.001 electrons per bohr³."]}, "run_times": {"this_property": ["Our DFT code, r²SCAN single point with Bader charges (20 atoms, 120 k-points): 67 s on 16 vCPUs (Intel Xeon)."]}}